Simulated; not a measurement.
{"formula": "Na3Li2NpO6", "space_group": "C2/m", "property": "spin–orbit splittings at the band edges", "method": {"name": "r²SCAN with spin–orbit coupling", "program": "dft", "known_error": "In our tests on 11 semiconductors with no atom heavier than tellurium, r²SCAN's split-off energies were typically 5% under the measured ones (in Carrier and Wei, arXiv:cond-mat/0403409), while its gaps are usually too narrow, and its spin splittings have had only one test against measurement (Sakano et al., arXiv:1205.3005)."}, "notes": ["The bands, and so the gap, were made self-consistent with spin–orbit coupling, with no atom moved.", "The crystal has an inversion, which with time reversal keeps every level twofold, so no band's spins are split.", "Coordinates of k are in the reciprocal axes of the conventional cell.", "The remaining notes are on the crystal's structure and ground state.", "Where empty 5f levels set the gap, that in r²SCAN can be far narrower than a hybrid functional's, and we haven't tested it against measurement.", "With spin–orbit coupling a gap in r²SCAN is usually too narrow, so it needn't be nearer the real one than the gap without."], "values": {"r²SCAN_gap_without_the_coupling_eV": 1.39, "r²SCAN_gap_with_the_coupling_eV": 1.16, "valence_top_at": "near k = (0.4, 0.06, −0.39)", "conduction_bottom_at": "zone-boundary point k = (0, 1, 0.5)", "valence_spin_splitting_meV": 0, "valence_spin_splitting_coefficient_α_eV_Å": 0, "conduction_spin_splitting_meV": 0, "conduction_spin_splitting_coefficient_α_eV_Å": 0}, "structure": {"cell": {"a": 5.406, "b": 9.414, "c": 5.632, "beta": 108.13}, "sites": [["Na", "2a", 0, 0, 0], ["Na", "4g", 0, 0.3195, 0], ["Li", "4h", 0, 0.1681, 0.5], ["Np", "2d", 0, 0.5, 0.5], ["O", "4i", 0.2663, 0, 0.7142], ["O", "8j", 0.2263, 0.3458, 0.7125]], "relaxed_in": "r²SCAN", "starting_structure": "a calculated one from the Alexandria database"}, "ground_state": {"method": "r²SCAN", "program": "dft", "energy_above_hull_meV_per_atom": 8, "magnetic_order": "none"}, "notes_on_the_results": {"notes": ["Without the coupling, neither edge is a threefold level that lies clear of the other bands, so no split-off energy is given."]}, "run_times": {"this_property": ["r²SCAN+SOC single point with band energies (12 atoms, 80 k-points, with a search for the band edges over many further k-points): 76 s on 16 vCPUs (AMD EPYC)."]}}